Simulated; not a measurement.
{"formula": "Ni3Cu3Zn2", "space_group": "Pmmm", "property": "electric field gradients and quadrupole couplings", "method": {"name": "r²SCAN", "program": "our DFT code", "known_error": "In our tests on 74 crystals, 83 quadrupole couplings of various elements lay typically 10% from the measured ones, and within 25% four times in five, though small ones can be far off."}, "notes": ["The gradients are for atoms at rest. Vzz is the tensor's principal value of largest size. A coupling is the size of eQVzz/h, for the isotope's tabulated quadrupole moment Q (Stone, IAEA, INDC(NDS)-0833, 2021). A site's number counts its element's sites in the structure's order."], "caution": "Some of these results are doubtful; see the notes after them.", "values": {"sites": {"Ni1": {"Vzz_1e21_V_per_m2": -2.2, "asymmetry": 0.17, "isotope": "61Ni", "quadrupole_coupling_size_MHz": 8.63, "highest_NQR_line_MHz": 4.34}, "Ni2": {"Vzz_1e21_V_per_m2": -2.41, "asymmetry": 0.11, "isotope": "61Ni", "quadrupole_coupling_size_MHz": 9.44, "highest_NQR_line_MHz": 4.73}, "Ni3": {"Vzz_1e21_V_per_m2": -1.31, "asymmetry": 0.2, "isotope": "61Ni", "quadrupole_coupling_size_MHz": 5.12, "highest_NQR_line_MHz": 2.58}, "Cu1": {"Vzz_1e21_V_per_m2": -2.82, "asymmetry": 0.92, "Vzz_axis": "along a", "isotope": "63Cu", "quadrupole_coupling_size_MHz": 15.0, "highest_NQR_line_MHz": 8.49}, "Cu2": {"Vzz_1e21_V_per_m2": -2.31, "asymmetry": 0.67, "Vzz_axis": "along c", "isotope": "63Cu", "quadrupole_coupling_size_MHz": 12.3, "highest_NQR_line_MHz": 6.59}, "Zn": {"Vzz_1e21_V_per_m2": 1.02, "asymmetry": 0.55, "isotope": "67Zn", "quadrupole_coupling_size_MHz": 3.0, "highest_NQR_line_MHz": 0.854}}}, "structure": {"cell": {"a": 3.583, "b": 3.66, "c": 6.93}, "sites": [["Ni", "1a", 0, 0, 0], ["Ni", "1c", 0, 0, 0.5], ["Ni", "1f", 0.5, 0.5, 0], ["Cu", "1h", 0.5, 0.5, 0.5], ["Cu", "2r", 0, 0.5, 0.2477], ["Zn", "2s", 0.5, 0, 0.2455]], "relaxed_in": "r²SCAN", "starting_structure": "a calculated one from the Alexandria database"}, "ground_state": {"method": "r²SCAN", "program": "our DFT code", "energy_above_hull_meV_per_atom": 14, "magnetic_order": "none"}, "notes_on_the_results": {"notes": ["By Löwdin's projections, Cu1's d orbitals hold 9.79 electrons, and dxy + dx²−y² − (dxz + dyz)/2 − dz² is 0.00, with z along the axis of Vzz; Cu2's d orbitals hold 9.78 electrons, and dxy + dx²−y² − (dxz + dyz)/2 − dz² is +0.01, with z along the axis of Vzz. These counts move charge from anions to cations, so they compare only between sites with like neighbours, and to about 0.03 electron. A positive imbalance makes Vzz more positive, but uneven p orbitals, which aren't counted, often outweigh it.", "The gradient at Ni1, Ni2 and Ni3 is less sure than the known error says. In our repeats of gradients over 0.3 × 10²¹ V/m² that passed our other checks, our DFT code's and VASP's sizes differed by over a quarter at 17 of 48 sites of Ni and 12 of 44 of Ir, against 4% of all others.", "At Ni1, Ni2, Ni3 and Zn, a coarser mesh of k-points may change the gradient by up to a quarter, or by 0.04 × 10²¹ V/m² where it is small.", "Where the asymmetry is near 1, Vzz's sign and axis say little."]}, "run_times": {"this_property": ["Our DFT code, r²SCAN single point with electric field gradients, 2 runs (8 atoms): 22 s (2,028 k-points) and 42 s (4,352 k-points) on 16 vCPUs (AMD EPYC).", "Our DFT code, r²SCAN single point (8 atoms, 968 k-points): 48 s on 4 vCPUs (AMD EPYC).", "Together these used 20 vCPU-minutes."]}}